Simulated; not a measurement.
{"formula": "Ba3SrYb2Re2O12", "space_group": "Cm", "property": "relaxed structure and formation energy", "method": {"name": "r²SCAN", "program": "dft", "known_error": "On oxides and halides in our tests, it missed measured formation enthalpies by 0.07 eV per atom and volumes by 1% on average. Its competing phases and elements may have used any of our builds. Put on one zero, their energies agreed within 0.13 meV per atom in nine of ten, but about one magnetic run in fifty ended in another state."}, "notes": ["A learned potential took the relaxation's first steps, and DFT finished it. No distortion of lower symmetry was looked for, except any that an order of spins or orbitals brings, so the crystal may be unstable against one.", "The values with spin–orbit coupling rest on a further run, with no atom moved and the spins started along c. All the others leave it out.", "The hull is built from a list of measured and predicted phases of these elements, in the same method. Most of those were relaxed by a learned potential and then loosely by DFT, which in a few left the potential's cell as it was.", "In our tests the cohesive energies of 22 transition metals missed by 0.4 eV per atom on average, and a compound carries its elements' errors in proportion.", "The states at the Fermi level are averaged over about 0.1 eV.", "A label such as Ba1 counts that element's sites, in the structure's order.", "Our list of phases has no other structure of this formula, so none was compared.", "r²SCAN binds trivalent Yb too weakly, by about 0.6 eV for each Yb atom beyond its usual error, and divalent YbCl₂ by 0.4, in our tests against measurement. It also puts Yb's filled 4f levels too high, which narrows the gap of a compound of divalent Yb or closes it.", "The magnetic orders were compared without spin–orbit coupling, which is strong on Re, and can change which is lowest.", "r²SCAN can give a metal moments that are too large, or that the real one lacks, and can choose the wrong order."], "caution": "Some of these results are doubtful; see the notes after them.", "structure": {"cell": {"a": 10.173, "b": 5.876, "c": 10.17, "beta": 109.35}, "sites": [["Ba", "2a", 0, 0, 0], ["Ba", "2a", 0.2498, 0, 0.7468], ["Ba", "2a", 0.4998, 0, 0.4973], ["Sr", "2a", 0.7486, 0, 0.2493], ["Yb", "2a", 0.1246, 0, 0.3723], ["Yb", "2a", 0.6253, 0, 0.8747], ["Re", "2a", 0.3757, 0, 0.1244], ["Re", "2a", 0.8745, 0, 0.6222], ["O", "2a", 0.2727, 0, 0.2546], ["O", "2a", 0.4782, 0, 0.9937], ["O", "2a", 0.7681, 0, 0.7506], ["O", "2a", 0.9749, 0, 0.4877], ["O", "4b", 0.0021, 0.2678, 0.2339], ["O", "4b", 0.2518, 0.2382, 0.0182], ["O", "4b", 0.253, 0.2652, 0.5107], ["O", "4b", 0.4981, 0.2664, 0.7334]], "relaxed_in": "r²SCAN", "before_relaxation": {"source": "a calculated one from the Alexandria database", "space_group": "R3m", "cell": {"a": 5.959, "c": 29.155}, "sites": [["Ba", "3a", 0, 0, 0], ["Ba", "3a", 0, 0, 0.2494], ["Ba", "3a", 0, 0, 0.4989], ["Sr", "3a", 0, 0, 0.75], ["Yb", "3a", 0, 0, 0.1242], ["Yb", "3a", 0, 0, 0.6248], ["Re", "3a", 0, 0, 0.3749], ["Re", "3a", 0, 0, 0.8739], ["O", "9b", 0.1534, 0.8466, 0.8348], ["O", "9b", 0.1557, 0.8443, 0.3367], ["O", "9b", 0.1788, 0.8212, 0.0801], ["O", "9b", 0.1788, 0.8212, 0.5794]]}}, "values": {"formation_energy_eV_per_atom": -2.839, "energy_above_hull_meV_per_atom": 8, "cohesive_energy_eV_per_atom": 5.9, "band_gap_eV": 0.0, "states_at_fermi_level_per_eV_per_atom": 0.49, "unenhanced_sommerfeld_coefficient_mJ_per_K2_per_mol_of_atoms": 1.16, "density_g_per_cm3": 8.16, "volume_Å3_per_atom": 14.34, "magnetic_order": "ferrimagnetic", "kind_of_order_is_decided_in_this_method": false, "net_moment_μB_per_formula_unit": 2.0, "formation_energy_with_spin_orbit_eV_per_atom": -2.846, "band_gap_with_spin_orbit_eV": 0.0, "states_at_fermi_level_with_spin_orbit_per_eV_per_atom": 0.53, "dimensions_of_bonding": 3, "is_polar": true, "nearest_neighbours_Å": {"Re–O": 1.94, "Yb–O": 2.2, "Sr–O": 2.73, "Ba–O": 2.77}, "neighbours": {"Ba1, Ba2 and Ba3": "12 O at 2.77 to 3.14 Å [BaO₁₂ cuboctahedron]", "Sr": "12 O at 2.73 to 3.10 Å [SrO₁₂ cuboctahedron]", "Yb1 and Yb2": "6 O at 2.20 to 2.23 Å [YbO₆ octahedron]", "Re1 and Re2": "6 O at 1.94 to 1.96 Å [ReO₆ octahedron]", "O1": "1 Re at 1.94 Å, 1 Yb at 2.21 Å, 2 Ba at 2.77 and 3.10 Å and 2 Sr at 2.95 Å", "O2, O6 and O7": "1 Re at 1.94 to 1.95 Å, 1 Yb at 2.21 to 2.22 Å, 3 Ba at 2.80 to 3.09 Å and 1 Sr at 2.82 to 3.10 Å", "O3 and O8": "1 Re at 1.95 Å, 1 Yb at 2.22 to 2.23 Å and 4 Ba at 2.83 to 3.07 Å", "O4": "1 Re at 1.96 Å, 1 Yb at 2.21 Å, 1 Sr at 2.73 Å and 3 Ba (2 at 2.95 and 1 at 3.14 Å)", "O5": "1 Re at 1.95 Å, 1 Yb at 2.20 Å, 2 Sr at 2.81 and 3.07 Å and 2 Ba at 2.85 and 3.01 Å"}, "shortest_distances_of_other_pairs_Å": {"Ba–Yb": 3.57, "Sr–Re": 3.58, "Ba–Re": 3.58, "Sr–Yb": 3.58}, "lowest_mixture_of_other_formulas": [{"formula": "Ba2YbReO6", "space_group": "Fm-3m", "share_of_atoms": 0.75, "formation_energy_eV_per_atom": -2.852, "structure_is_from": "the Materials Project"}, {"formula": "Sr2YbReO6", "space_group": "P2_1/c", "share_of_atoms": 0.25, "formation_energy_eV_per_atom": -2.835, "structure_is_by_analogy": true}], "energy_above_that_mixture_meV_per_atom": 8}, "notes_on_the_results": {"notes": ["The crystal's relaxation began in space group R3m with 20 atoms in the primitive cell, and didn't keep that symmetry.", "Through their 12 O, Ba1 and Ba3 each share faces with 3 Ba, 3 Sr, 4 Yb and 4 Re, and corners with 12 Ba. Through its 12 O, Ba2 shares faces with 6 Ba, 4 Yb and 4 Re, and corners with 6 Ba and 6 Sr. Through its 12 O, Sr shares faces with 6 Ba, 4 Yb and 4 Re, and corners with 6 Ba and 6 Sr. Through its 6 O, Yb1 shares faces with 5 Ba and 3 Sr, and corners with 6 Re. Through its 6 O, Yb2 shares faces with 7 Ba and 1 Sr, and corners with 6 Re. Through its 6 O, Re1 shares faces with 5 Ba and 3 Sr, and corners with 6 Yb. Through its 6 O, Re2 shares faces with 7 Ba and 1 Sr, and corners with 6 Yb.", "The formation energy is relative to bcc Ba, fcc Sr (ferromagnetic in r²SCAN, unlike the real metal; the moments lower that metal by about 8 meV per Sr atom), fcc Yb, hcp Re and O₂ molecules.", "The magnetic order is undecided, since the lowest states are too close to rank with confidence.", "The starting structure's symmetry leaves electrons in a partly filled degenerate level, so strains that split it were tried too, and led to this state.", "With an open 4f shell on Yb, the crystal may really have a gap: in our tests r²SCAN left none in NaYbS₂, to which HSE06 gave 2.2 eV."]}, "run_times": {"relaxation_and_ground_state": ["The learned potential PET-MAD, first guess at the structure, which DFT may not use (20 atoms): 13 s on 4 vCPUs (Intel Xeon).", "r²SCAN single point, 11 runs (20 atoms, spin-polarised): from 5.8 min (49 k-points, light settings) to 10 min (64 k-points, light settings) on 4 vCPUs (Intel Xeon), summing to 93 min.", "r²SCAN single point, 13 runs (spin-polarised): from 4.5 min (20 atoms, 128 k-points, light settings) to 19 min (40 atoms, 49 k-points, light settings) on 16 vCPUs, summing to 2.2 h.", "r²SCAN single point, 4 runs (40 atoms, 160 k-points, spin-polarised): 26 to 40 min each on 32 vCPUs, summing to 2.3 h.", "r²SCAN relaxation, with its SCF unconverged, 2 runs (spin-polarised): 4.0 min (20 atoms, 196 k-points) and 11 min (40 atoms, 100 k-points) on 16 vCPUs (Intel Xeon).", "r²SCAN relaxation (20 atoms, 196 k-points, spin-polarised, 9 steps): 27 min on 16 vCPUs (Intel Xeon).", "r²SCAN relaxation, 3 runs (40 atoms, spin-polarised): from 68 min (100 k-points, 10 steps) to 2.9 h (80 k-points, 19 steps) on 32 vCPUs (Intel Xeon), summing to 5.8 h.", "r²SCAN single point (20 atoms, 64 k-points, light settings): 17 s on 4 vCPUs (Intel Xeon).", "r²SCAN single point, 34 runs (spin-polarised): from 9 s (20 atoms, 49 k-points, light settings) to 6.8 min (40 atoms, 180 k-points) on 16 vCPUs, summing to 39 min.", "r²SCAN relaxation, 11 runs (spin-polarised): from 94 s (20 atoms, 160 k-points, 9 steps) to 11 min (40 atoms, 84 k-points, 33 steps) on 16 vCPUs, summing to 46 min.", "r²SCAN relaxation, unfinished, 2 runs (40 atoms, 160 k-points, spin-polarised): 5.0 h each on 32 vCPUs (Intel Xeon).", "r²SCAN single point with band energies, 3 runs (20 atoms, 288 k-points, spin-polarised): from 55 s (bands at 44 k-points) to 4.3 min (bands at 232 k-points) on 16 vCPUs, summing to 6.6 min.", "r²SCAN single point with density of states (20 atoms, 64 k-points, 512-point k-mesh for the density of states, spin-polarised): 2.1 min on 16 vCPUs (Intel Xeon).", "r²SCAN+SOC single point with density of states (20 atoms, 64 k-points, 512-point k-mesh for the density of states): 6.1 min on 16 vCPUs (Intel Xeon).", "Together these used 657 vCPU-hours."]}}